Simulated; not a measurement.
{"formula": "BaSrSb2", "space_group": "P-62m", "property": "band gap", "method": {"name": "HSE06, without phonons or spin–orbit coupling, but for the values that name the coupling", "program": "dft", "known_error": "In our tests on 27 semiconductors to which it gave under 1 eV, HSE06 missed the measured gap by 0.2 eV on average."}, "notes": ["The change that spin–orbit coupling makes to the gap is from HSE06 made self-consistent with it.", "In our tests on 16 gaps under 4 eV, HSE06 with the coupling was 0.2 eV narrower than measured on average, and it can be 1 eV narrower in an ionic crystal."], "structure": {"cell": {"a": 9.018, "c": 6.819}, "sites": [["Ba", "3f", 0.3526, 0, 0], ["Sr", "3g", 0.6843, 0, 0.5], ["Sb", "2e", 0, 0, 0.2154], ["Sb", "4h", "1/3", "2/3", 0.2887]], "relaxed_in": "r²SCAN+rVV10", "starting_structure": "a calculated one from the Open Quantum Materials Database"}, "values": {"band_gap_eV": 0.62, "gap_type": "indirect", "valence_top_at": "Γ", "conduction_bottom_at": "A", "least_direct_gap_eV": 1.2, "least_direct_gap_at": "H", "band_gap_with_spin_orbit_eV": 0.42, "least_direct_gap_with_spin_orbit_eV": 1.17}, "ground_state": {"method": "r²SCAN+rVV10", "program": "dft", "energy_above_hull_meV_per_atom": 14, "band_gap_eV": 0.34, "band_gap_with_spin_orbit_eV": 0.17, "magnetic_order": "none"}, "run_times": {"this_property": ["HSE06 single point with band energies, 2 runs (12 atoms, bands at 2 k-points): 22 s (12 k-points) and 39 s (36 k-points) on 16 vCPUs (AMD EPYC).", "HSE06+SOC single point with band energies (12 atoms, 12 k-points, bands at 2 k-points): 96 s on 32 vCPUs (AMD EPYC).", "Together these used 67 vCPU-minutes."]}}